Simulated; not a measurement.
{"material": "amorphous Al₂Mg₂O₅ on 4H-SiC", "family": "amorphous insulators on GaN and silicon carbide", "design": {"channel": "4H-SiC", "host": "Al", "guest": "Mg", "share": 0.5, "nitrogen": 0}, "what": "one periodic stack of amorphous Al₂Mg₂O₅ and 4H-SiC(0001), with two interfaces", "formula": "Al26Mg26C120H24O77Si120", "method": "Quenched from the melt with the learned potential PET-MAD, and partly relaxed in r²SCAN with the channel's inner planes held. The barriers use this stack's line-up, HSE06 edges for the channel, and dielectric-dependent PBE0 edges for the vibrating glass. The channel is two mirrored halves, whose backs are capped with hydrogen and face each other across a gap.", "check_against_measurements": {"summary": "Barriers for holes were compared with 18 photoemission values from three groups, mostly of simple oxides on GaN. A change of insulator within one group's values was 0.63 eV off, against 1.03 eV for predicting no change, but among the metal oxides alone it was hardly better than predicting no change. Barriers for electrons failed the same check (1.6 eV off, no better than no change), and oxynitrides, the interface's own dipole and the other properties are unchecked.", "properties": {"barrier for holes": {"bar": "missed, with an error in a change of 0.63 eV, where 0.5 was allowed and predicting no change gives 1.03", "least_change_taken_as_resolved": "0.65 eV"}}, "failed": {"barrier for electrons": "an error in a change of 1.63 eV, against a bar of 0.50 and 1.60 for predicting no change"}}, "known_limit": "Against 12 measured cases on GaN and SiC, ten of this method's conduction edges were within about 0.8 eV, as often high as low. MgO's was about 3 eV too low, and that of an oxide of Al and Ti 1.5 eV too high. So a change in the barrier for electrons between insulators was no better than predicting none.", "caveats": ["By our own rule, a cell is partly crystallised if its cations' strongest Bragg peak is over half a perfect crystal's. Glassy ones have 0.15 to 0.4 of it, and some lie between.", "The hybrid's gaps of these glasses can miss those of real films by about 2 eV either way. Silica's is 9.9 eV against a measured 8.9 (Afanas'ev and Stesmans, 2000), and MgO's barriers on GaN are 2.3 eV for holes and 0.1 for electrons, against a measured 1.2 and 2.8 (Supardan and colleagues, 2019)."], "against_photoemission": "This very pair wasn't compared. In the check's Al₂O₃ on 4H-SiC, the insulator's conduction edge over the channel's valence edge is 0.82 eV below one group's measured value, and the barrier for holes is 0.71 eV above one group's measured value. In the check's Al₂Hf₂O₇ on 4H-SiC, the insulator's conduction edge over the channel's valence edge is 0.24 eV below one group's measured value, and the barrier for holes is 1.01 eV above one group's measured value. This design may miss by another amount.", "quench_ps": 13.8, "partly_crystallised": false, "strongest_bragg_peak_of_the_cations": 0.24, "barriers_ev": {"electrons": 0.663, "holes": 2.792}, "r2scan_gap_at_one_k_point_ev": 2.851, "largest_force_left_ev_angstrom": 0.169, "structure_from_learned_potential": {"lattice_angstrom": [[9.228, 5.328, 0.0], [-9.228, 5.328, 0.0], [0.0, 0.0, 44.968]], "sites_fractional": [["Si", 0.004, 0.5047, 0.6094], ["Si", 0.1686, 0.8402, 0.6111], ["Si", 0.0048, 0.0037, 0.6102], ["Si", 0.1692, 0.3386, 0.6093], ["Si", 0.3376, 0.6766, 0.6096], ["Si", 0.3349, 0.1743, 0.6098], ["Si", 0.5051, 0.5067, 0.6095], ["Si", 0.6706, 0.8395, 0.6084], ["Si", 0.5008, 0.0037, 0.6097], ["Si", 0.6682, 0.3411, 0.61], ["Si", 0.8373, 0.6716, 0.6097], ["Si", 0.8368, 0.1729, 0.6087], ["C", 0.1701, 0.6744, 0.5962], ["C", 0.335, 0.0049, 0.5964], ["C", 0.1678, 0.171, 0.5955], ["C", 0.3372, 0.5073, 0.5965], ["C", 0.5032, 0.8396, 0.5952], ["C", 0.5022, 0.3393, 0.5955], ["C", 0.6704, 0.672, 0.5954], ["C", 0.8383, 0.0052, 0.5957], ["C", 0.6671, 0.1717, 0.5965], ["C", 0.8359, 0.5041, 0.5957], ["C", 0.0032, 0.8375, 0.5962], ["C", 0.003, 0.3379, 0.5949], ["Si", 0.1672, 0.6683, 0.5537], ["Si", 0.3333, 0.0004, 0.5538], ["Si", 0.1664, 0.1671, 0.5535], ["Si", 0.334, 0.5013, 0.5537], ["Si", 0.5002, 0.8343, 0.5532], ["Si", 0.5003, 0.3343, 0.5535], ["Si", 0.6672, 0.6673, 0.5534], ["Si", 0.8347, 0.001, 0.5534], ["Si", 0.6664, 0.1676, 0.5537], ["Si", 0.8335, 0.5005, 0.5536], ["Si", 0.0007, 0.8339, 0.5537], ["Si", 0.0005, 0.3339, 0.5532], ["C", 0.1667, 0.5, 0.5395], ["C", 0.3333, 0.8333, 0.5395], ["C", 0.1667, 1.0, 0.5395], ["C", 0.3333, 0.3333, 0.5395], ["C", 0.5, 0.6667, 0.5395], ["C", 0.5, 0.1667, 0.5395], ["C", 0.6667, 0.5, 0.5395], ["C", 0.8333, 0.8333, 0.5395], ["C", 0.6667, 1.0, 0.5395], ["C", 0.8333, 0.3333, 0.5395], ["C", 0.0, 0.6667, 0.5395], ["C", 0.0, 0.1667, 0.5395], ["Si", 0.1667, 0.5, 0.4974], ["Si", 0.3333, 0.8333, 0.4974], ["Si", 0.1667, 1.0, 0.4974], ["Si", 0.3333, 0.3333, 0.4974], ["Si", 0.5, 0.6667, 0.4974], ["Si", 0.5, 0.1667, 0.4974], ["Si", 0.6667, 0.5, 0.4974], ["Si", 0.8333, 0.8333, 0.4974], ["Si", 0.6667, 1.0, 0.4974], ["Si", 0.8333, 0.3333, 0.4974], ["Si", 0.0, 0.6667, 0.4974], ["Si", 0.0, 0.1667, 0.4974], ["C", 0.1667, 0.6667, 0.4834], ["C", 0.3333, 0.0, 0.4834], ["C", 0.1667, 0.1667, 0.4834], ["C", 0.3333, 0.5, 0.4834], ["C", 0.5, 0.8333, 0.4834], ["C", 0.5, 0.3333, 0.4834], ["C", 0.6667, 0.6667, 0.4834], ["C", 0.8333, 0.0, 0.4834], ["C", 0.6667, 0.1667, 0.4834], ["C", 0.8333, 0.5, 0.4834], ["C", 0.0, 0.8333, 0.4834], ["C", 0.0, 0.3333, 0.4834], ["Si", 0.1667, 0.6667, 0.4414], ["Si", 0.3333, 0.0, 0.4414], ["Si", 0.1667, 0.1667, 0.4414], ["Si", 0.3333, 0.5, 0.4414], ["Si", 0.5, 0.8333, 0.4414], ["Si", 0.5, 0.3333, 0.4414], ["Si", 0.6667, 0.6667, 0.4414], ["Si", 0.8333, 0.0, 0.4414], ["Si", 0.6667, 0.1667, 0.4414], ["Si", 0.8333, 0.5, 0.4414], ["Si", 0.0, 0.8333, 0.4414], ["Si", 0.0, 0.3333, 0.4414], ["C", 1.0, 0.5, 0.4276], ["C", 0.1667, 0.8333, 0.4276], ["C", 0.0, 0.0, 0.4276], ["C", 0.1667, 0.3333, 0.4276], ["C", 0.3333, 0.6667, 0.4276], ["C", 0.3333, 0.1667, 0.4276], ["C", 0.5, 0.5, 0.4276], ["C", 0.6667, 0.8333, 0.4276], ["C", 0.5, 1.0, 0.4276], ["C", 0.6667, 0.3333, 0.4276], ["C", 0.8333, 0.6667, 0.4276], ["C", 0.8333, 0.1667, 0.4276], ["Si", 1.0, 0.5, 0.3854], ["Si", 0.1667, 0.8333, 0.3854], ["Si", 0.0, 0.0, 0.3854], ["Si", 0.1667, 0.3333, 0.3854], ["Si", 0.3333, 0.6667, 0.3854], ["Si", 0.3333, 0.1667, 0.3854], ["Si", 0.5, 0.5, 0.3854], ["Si", 0.6667, 0.8333, 0.3854], ["Si", 0.5, 1.0, 0.3854], ["Si", 0.6667, 0.3333, 0.3854], ["Si", 0.8333, 0.6667, 0.3854], ["Si", 0.8333, 0.1667, 0.3854], ["C", 0.1667, 0.6667, 0.3714], ["C", 0.3333, 0.0, 0.3714], ["C", 0.1667, 0.1667, 0.3714], ["C", 0.3333, 0.5, 0.3714], ["C", 0.5, 0.8333, 0.3714], ["C", 0.5, 0.3333, 0.3714], ["C", 0.6667, 0.6667, 0.3714], ["C", 0.8333, 0.0, 0.3714], ["C", 0.6667, 0.1667, 0.3714], ["C", 0.8333, 0.5, 0.3714], ["C", 0.0, 0.8333, 0.3714], ["C", 0.0, 0.3333, 0.3714], ["H", 0.1667, 0.6667, 0.3476], ["H", 0.3333, 0.0, 0.3476], ["H", 0.1667, 0.1667, 0.3476], ["H", 0.3333, 0.5, 0.3476], ["H", 0.5, 0.8333, 0.3476], ["H", 0.5, 0.3333, 0.3476], ["H", 0.6667, 0.6667, 0.3476], ["H", 0.8333, 0.0, 0.3476], ["H", 0.6667, 0.1667, 0.3476], ["H", 0.8333, 0.5, 0.3476], ["H", 0.0, 0.8333, 0.3476], ["H", 0.0, 0.3333, 0.3476], ["Si", 0.9948, 0.4965, 0.0002], ["Si", 0.1661, 0.8359, 0.9974], ["Si", 0.998, 0.9976, 0.0011], ["Si", 0.1654, 0.3355, 0.0009], ["Si", 0.3315, 0.6674, 0.0008], ["Si", 0.3333, 0.1668, 0.9997], ["Si", 0.4964, 0.498, 0.9998], ["Si", 0.6615, 0.8318, 0.0011], ["Si", 0.5018, 0.997, 0.9995], ["Si", 0.6666, 0.3322, 0.9996], ["Si", 0.8302, 0.6655, 0.9997], ["Si", 0.8398, 0.1666, 0.9999], ["C", 0.163, 0.6673, 0.0124], ["C", 0.3339, 0.9995, 0.0129], ["C", 0.166, 0.1675, 0.0135], ["C", 0.3324, 0.5003, 0.0142], ["C", 0.4969, 0.832, 0.0149], ["C", 0.4993, 0.333, 0.0134], ["C", 0.6635, 0.6648, 0.0136], ["C", 0.8318, 0.9978, 0.0143], ["C", 0.6694, 0.1657, 0.0129], ["C", 0.8314, 0.4998, 0.0139], ["C", 0.9995, 0.8317, 0.0134], ["C", 0.0005, 0.3345, 0.0148], ["Si", 0.1658, 0.6673, 0.0555], ["Si", 0.3333, 0.9996, 0.0555], ["Si", 0.1667, 0.167, 0.056], ["Si", 0.3333, 0.5001, 0.0563], ["Si", 0.4994, 0.8333, 0.0564], ["Si", 0.4999, 0.3333, 0.0558], ["Si", 0.666, 0.6661, 0.0559], ["Si", 0.833, 0.9997, 0.0562], ["Si", 0.6672, 0.1664, 0.0555], ["Si", 0.833, 0.5, 0.056], ["Si", 0.0002, 0.8328, 0.0557], ["Si", 1.0, 0.3336, 0.0565], ["C", 0.1667, 0.5, 0.0699], ["C", 0.3333, 0.8333, 0.0699], ["C", 0.1667, 1.0, 0.0699], ["C", 0.3333, 0.3333, 0.0699], ["C", 0.5, 0.6667, 0.0699], ["C", 0.5, 0.1667, 0.0699], ["C", 0.6667, 0.5, 0.0699], ["C", 0.8333, 0.8333, 0.0699], ["C", 0.6667, 1.0, 0.0699], ["C", 0.8333, 0.3333, 0.0699], ["C", 0.0, 0.6667, 0.0699], ["C", 0.0, 0.1667, 0.0699], ["Si", 0.1667, 0.5, 0.112], ["Si", 0.3333, 0.8333, 0.112], ["Si", 0.1667, 1.0, 0.112], ["Si", 0.3333, 0.3333, 0.112], ["Si", 0.5, 0.6667, 0.112], ["Si", 0.5, 0.1667, 0.112], ["Si", 0.6667, 0.5, 0.112], ["Si", 0.8333, 0.8333, 0.112], ["Si", 0.6667, 1.0, 0.112], ["Si", 0.8333, 0.3333, 0.112], ["Si", 0.0, 0.6667, 0.112], ["Si", 0.0, 0.1667, 0.112], ["C", 0.1667, 0.6667, 0.126], ["C", 0.3333, 0.0, 0.126], ["C", 0.1667, 0.1667, 0.126], ["C", 0.3333, 0.5, 0.126], ["C", 0.5, 0.8333, 0.126], ["C", 0.5, 0.3333, 0.126], ["C", 0.6667, 0.6667, 0.126], ["C", 0.8333, 0.0, 0.126], ["C", 0.6667, 0.1667, 0.126], ["C", 0.8333, 0.5, 0.126], ["C", 0.0, 0.8333, 0.126], ["C", 0.0, 0.3333, 0.126], ["Si", 0.1667, 0.6667, 0.168], ["Si", 0.3333, 0.0, 0.168], ["Si", 0.1667, 0.1667, 0.168], ["Si", 0.3333, 0.5, 0.168], ["Si", 0.5, 0.8333, 0.168], ["Si", 0.5, 0.3333, 0.168], ["Si", 0.6667, 0.6667, 0.168], ["Si", 0.8333, 0.0, 0.168], ["Si", 0.6667, 0.1667, 0.168], ["Si", 0.8333, 0.5, 0.168], ["Si", 0.0, 0.8333, 0.168], ["Si", 0.0, 0.3333, 0.168], ["C", 1.0, 0.5, 0.1819], ["C", 0.1667, 0.8333, 0.1819], ["C", 0.0, 0.0, 0.1819], ["C", 0.1667, 0.3333, 0.1819], ["C", 0.3333, 0.6667, 0.1819], ["C", 0.3333, 0.1667, 0.1819], ["C", 0.5, 0.5, 0.1819], ["C", 0.6667, 0.8333, 0.1819], ["C", 0.5, 1.0, 0.1819], ["C", 0.6667, 0.3333, 0.1819], ["C", 0.8333, 0.6667, 0.1819], ["C", 0.8333, 0.1667, 0.1819], ["Si", 1.0, 0.5, 0.224], ["Si", 0.1667, 0.8333, 0.224], ["Si", 0.0, 0.0, 0.224], ["Si", 0.1667, 0.3333, 0.224], ["Si", 0.3333, 0.6667, 0.224], ["Si", 0.3333, 0.1667, 0.224], ["Si", 0.5, 0.5, 0.224], ["Si", 0.6667, 0.8333, 0.224], ["Si", 0.5, 1.0, 0.224], ["Si", 0.6667, 0.3333, 0.224], ["Si", 0.8333, 0.6667, 0.224], ["Si", 0.8333, 0.1667, 0.224], ["C", 0.1667, 0.6667, 0.238], ["C", 0.3333, 0.0, 0.238], ["C", 0.1667, 0.1667, 0.238], ["C", 0.3333, 0.5, 0.238], ["C", 0.5, 0.8333, 0.238], ["C", 0.5, 0.3333, 0.238], ["C", 0.6667, 0.6667, 0.238], ["C", 0.8333, 0.0, 0.238], ["C", 0.6667, 0.1667, 0.238], ["C", 0.8333, 0.5, 0.238], ["C", 0.0, 0.8333, 0.238], ["C", 0.0, 0.3333, 0.238], ["H", 0.1667, 0.6667, 0.2618], ["H", 0.3333, 0.0, 0.2618], ["H", 0.1667, 0.1667, 0.2618], ["H", 0.3333, 0.5, 0.2618], ["H", 0.5, 0.8333, 0.2618], ["H", 0.5, 0.3333, 0.2618], ["H", 0.6667, 0.6667, 0.2618], ["H", 0.8333, 0.0, 0.2618], ["H", 0.6667, 0.1667, 0.2618], ["H", 0.8333, 0.5, 0.2618], ["H", 0.0, 0.8333, 0.2618], ["H", 0.0, 0.3333, 0.2618], ["Mg", 0.7178, 0.5196, 0.8818], ["O", 0.2715, 0.5219, 0.8024], ["O", 0.7077, 0.556, 0.7017], ["Al", 0.2946, 0.9804, 0.8765], ["O", 0.0508, 0.7184, 0.6987], ["O", 0.3927, 0.5525, 0.7442], ["O", 0.2153, 0.7901, 0.8865], ["O", 0.4964, 0.9955, 0.6476], ["O", 0.0207, 0.7855, 0.8505], ["Mg", 0.0023, 0.3418, 0.6695], ["O", 0.9022, 0.5883, 0.9021], ["O", 0.1186, 0.2707, 0.8608], ["Mg", 0.5802, 0.053, 0.726], ["Al", 0.4106, 0.6597, 0.8225], ["Mg", 0.5668, 0.2742, 0.8196], ["Al", 0.5631, 0.0075, 0.8327], ["O", 0.6346, 0.6232, 0.9089], ["O", 0.0164, 0.5045, 0.645], ["O", 0.1674, 0.8555, 0.7734], ["Al", 0.7523, 0.1524, 0.7852], ["Al", 0.0372, 0.8667, 0.6796], ["Mg", 0.9453, 0.3141, 0.7272], ["Mg", 0.8708, 0.5212, 0.7159], ["O", 0.091, 0.0642, 0.9155], ["O", 0.1626, 0.5175, 0.9196], ["O", 0.5105, 0.9896, 0.963], ["Mg", 0.8406, 0.0106, 0.6681], ["O", 0.3357, 0.0326, 0.9147], ["O", 0.1688, 0.8471, 0.6488], ["O", 0.6666, 0.3345, 0.9635], ["O", 0.786, 0.9488, 0.9202], ["O", 0.5756, 0.1139, 0.7983], ["O", 0.3505, 0.6953, 0.6468], ["Al", 0.8593, 0.4276, 0.8301], ["O", 0.7288, 0.1008, 0.8512], ["O", 0.1746, 0.3441, 0.6457], ["O", 0.6701, 0.852, 0.6447], ["Mg", 0.2752, 0.7605, 0.9271], ["O", 0.5725, 0.666, 0.8015], ["Al", 0.2471, 0.4216, 0.7224], ["O", 0.119, 0.1932, 0.8042], ["O", 0.3694, 0.4644, 0.9114], ["O", 0.0077, 0.9984, 0.6474], ["O", 0.3274, 0.6615, 0.9645], ["O", 0.9695, 0.2309, 0.9126], ["O", 0.7592, 0.0005, 0.7989], ["O", 0.0094, 0.5062, 0.7484], ["Al", 0.1343, 0.172, 0.7669], ["O", 0.3155, 0.3298, 0.7002], ["Mg", 0.1007, 0.7122, 0.7411], ["Al", 0.6772, 0.5185, 0.6634], ["O", 0.1142, 0.3156, 0.7503], ["Al", 0.8861, 0.8205, 0.8429], ["O", 0.6584, 0.0036, 0.6913], ["Mg", 0.7619, 0.7711, 0.9383], ["O", 0.4768, 0.7802, 0.9146], ["O", 0.8443, 0.3501, 0.6958], ["Mg", 0.1638, 0.1829, 0.6712], ["Mg", 0.1536, 0.6523, 0.6712], ["O", 0.164, 0.353, 0.9634], ["O", 0.4425, 0.8363, 0.8173], ["O", 0.5807, 0.3455, 0.9099], ["Mg", 0.3558, 0.5223, 0.6689], ["Mg", 0.6155, 0.1994, 0.8818], ["O", 0.8965, 0.7055, 0.7472], ["O", 0.8684, 0.8171, 0.802], ["Al", 0.4858, 0.6447, 0.8941], ["O", 0.0024, 0.9956, 0.9646], ["O", 0.9756, 0.4746, 0.9634], ["Mg", 0.267, 0.2659, 0.8347], ["Al", 0.6468, 0.5559, 0.8179], ["Mg", 0.3872, 0.4491, 0.7804], ["Al", 0.5151, 0.4481, 0.9267], ["Al", 0.534, 0.8535, 0.6674], ["O", 0.4856, 0.7136, 0.6943], ["O", 0.1902, 0.0324, 0.6959], ["O", 0.878, 0.8682, 0.6972], ["O", 0.1718, 0.852, 0.9602], ["O", 0.6873, 0.7957, 0.7453], ["O", 0.4583, 0.0593, 0.8548], ["Mg", 0.8303, 0.5054, 0.9413], ["Al", 0.9511, 0.0852, 0.9369], ["O", 0.4542, 0.8644, 0.7471], ["O", 0.4718, 0.1403, 0.7067], ["O", 0.6524, 0.8328, 0.9651], ["O", 0.4728, 0.4916, 0.9627], ["O", 0.5192, 0.5135, 0.6467], ["Mg", 0.7974, 0.0807, 0.8889], ["Al", 0.9982, 0.8495, 0.7727], ["O", 0.3127, 0.2248, 0.7551], ["O", 0.8374, 0.1769, 0.645], ["O", 0.7192, 0.656, 0.8505], ["O", 0.6429, 0.0934, 0.9135], ["Al", 0.4946, 0.7343, 0.7328], ["O", 0.9826, 0.1739, 0.6961], ["Mg", 0.6911, 0.201, 0.6714], ["O", 0.2348, 0.0973, 0.8612], ["Al", 0.1993, 0.0183, 0.94], ["O", 0.332, 0.163, 0.963], ["O", 0.4676, 0.3884, 0.8163], ["O", 0.8314, 0.6659, 0.6462], ["Al", 0.721, 0.8314, 0.7858], ["O", 0.878, 0.1753, 0.9639], ["O", 0.6651, 0.3537, 0.6472], ["Al", 0.0188, 0.3624, 0.9407], ["Mg", 0.8686, 0.0228, 0.7266], ["Mg", 0.3692, 0.9013, 0.7824], ["O", 0.0198, 0.5159, 0.8524], ["Mg", 0.5215, 0.1607, 0.9387], ["Al", 0.3023, 0.51, 0.9434], ["Mg", 0.9385, 0.1467, 0.8291], ["O", 0.7526, 0.4787, 0.8059], ["O", 0.8206, 0.6597, 0.9633], ["O", 0.7753, 0.1456, 0.7472], ["Al", 0.0909, 0.1069, 0.8775], ["Al", 0.6111, 0.9357, 0.9357], ["Al", 0.7804, 0.7221, 0.7215], ["Mg", 0.1604, 0.4606, 0.8753], ["Al", 0.038, 0.6681, 0.8743], ["O", 0.3278, 0.1752, 0.6455], ["Al", 0.336, 0.185, 0.7174], ["Mg", 0.0845, 0.4389, 0.7821], ["O", 0.1817, 0.4958, 0.6955], ["Mg", 0.3487, 0.0353, 0.6689], ["O", 0.9203, 0.9885, 0.8591], ["O", 0.893, 0.307, 0.8055], ["O", 0.395, 0.6095, 0.8601], ["O", 0.9979, 0.0009, 0.7559], ["O", 0.7068, 0.3586, 0.8546]]}, "structure_after_r2scan": {"lattice_angstrom": [[9.228, 5.328, 0.0], [-9.228, 5.328, 0.0], [0.0, 0.0, 44.968]], "sites_fractional": [["Si", 0.0016, 0.4993, 0.6096], ["Si", 0.1651, 0.8351, 0.6112], ["Si", 0.0021, 0.001, 0.6098], ["Si", 0.1674, 0.3339, 0.6095], ["Si", 0.3362, 0.6716, 0.6094], ["Si", 0.3331, 0.1696, 0.6096], ["Si", 0.5037, 0.5017, 0.6093], ["Si", 0.6692, 0.835, 0.608], ["Si", 0.4991, 0.9983, 0.6096], ["Si", 0.6665, 0.3349, 0.6096], ["Si", 0.8348, 0.6664, 0.6096], ["Si", 0.8344, 0.1686, 0.609], ["C", 0.1681, 0.67, 0.5964], ["C", 0.333, 0.0002, 0.5965], ["C", 0.1669, 0.1678, 0.5952], ["C", 0.3356, 0.5028, 0.5965], ["C", 0.5015, 0.8349, 0.5949], ["C", 0.5008, 0.3346, 0.5953], ["C", 0.6687, 0.6679, 0.5952], ["C", 0.8358, 0.0019, 0.5953], ["C", 0.6653, 0.1669, 0.5963], ["C", 0.8345, 0.4996, 0.5956], ["C", 0.0006, 0.8337, 0.5962], ["C", 0.0012, 0.3337, 0.5951], ["Si", 0.167, 0.6676, 0.5539], ["Si", 0.333, 0.9996, 0.554], ["Si", 0.1664, 0.1668, 0.5535], ["Si", 0.3338, 0.5005, 0.5538], ["Si", 0.5, 0.8336, 0.5532], ["Si", 0.5002, 0.3335, 0.5535], ["Si", 0.6671, 0.6666, 0.5534], ["Si", 0.8343, 0.0006, 0.5534], ["Si", 0.6662, 0.1668, 0.5537], ["Si", 0.8335, 0.4997, 0.5537], ["Si", 0.0003, 0.8333, 0.5538], ["Si", 0.0002, 0.3331, 0.5535], ["C", 0.1667, 0.5, 0.5395], ["C", 0.3333, 0.8333, 0.5395], ["C", 0.1667, 1.0, 0.5395], ["C", 0.3333, 0.3333, 0.5395], ["C", 0.5, 0.6667, 0.5395], ["C", 0.5, 0.1667, 0.5395], ["C", 0.6667, 0.5, 0.5395], ["C", 0.8333, 0.8333, 0.5395], ["C", 0.6667, 1.0, 0.5395], ["C", 0.8333, 0.3333, 0.5395], ["C", 0.0, 0.6667, 0.5395], ["C", 0.0, 0.1667, 0.5395], ["Si", 0.1667, 0.5, 0.4974], ["Si", 0.3333, 0.8333, 0.4974], ["Si", 0.1667, 1.0, 0.4974], ["Si", 0.3333, 0.3333, 0.4974], ["Si", 0.5, 0.6667, 0.4974], ["Si", 0.5, 0.1667, 0.4974], ["Si", 0.6667, 0.5, 0.4974], ["Si", 0.8333, 0.8333, 0.4974], ["Si", 0.6667, 1.0, 0.4974], ["Si", 0.8333, 0.3333, 0.4974], ["Si", 0.0, 0.6667, 0.4974], ["Si", 0.0, 0.1667, 0.4974], ["C", 0.1667, 0.6667, 0.4834], ["C", 0.3333, 0.0, 0.4834], ["C", 0.1667, 0.1667, 0.4834], ["C", 0.3333, 0.5, 0.4834], ["C", 0.5, 0.8333, 0.4834], ["C", 0.5, 0.3333, 0.4834], ["C", 0.6667, 0.6667, 0.4834], ["C", 0.8333, 0.0, 0.4834], ["C", 0.6667, 0.1667, 0.4834], ["C", 0.8333, 0.5, 0.4834], ["C", 0.0, 0.8333, 0.4834], ["C", 0.0, 0.3333, 0.4834], ["Si", 0.1667, 0.6667, 0.4414], ["Si", 0.3333, 0.0, 0.4414], ["Si", 0.1667, 0.1667, 0.4414], ["Si", 0.3333, 0.5, 0.4414], ["Si", 0.5, 0.8333, 0.4414], ["Si", 0.5, 0.3333, 0.4414], ["Si", 0.6667, 0.6667, 0.4414], ["Si", 0.8333, 0.0, 0.4414], ["Si", 0.6667, 0.1667, 0.4414], ["Si", 0.8333, 0.5, 0.4414], ["Si", 0.0, 0.8333, 0.4414], ["Si", 0.0, 0.3333, 0.4414], ["C", 1.0, 0.5, 0.4276], ["C", 0.1667, 0.8333, 0.4276], ["C", 0.0, 0.0, 0.4276], ["C", 0.1667, 0.3333, 0.4276], ["C", 0.3333, 0.6667, 0.4276], ["C", 0.3333, 0.1667, 0.4276], ["C", 0.5, 0.5, 0.4276], ["C", 0.6667, 0.8333, 0.4276], ["C", 0.5, 1.0, 0.4276], ["C", 0.6667, 0.3333, 0.4276], ["C", 0.8333, 0.6667, 0.4276], ["C", 0.8333, 0.1667, 0.4276], ["Si", 1.0, 0.5, 0.3854], ["Si", 0.1667, 0.8333, 0.3854], ["Si", 0.0, 0.0, 0.3854], ["Si", 0.1667, 0.3333, 0.3854], ["Si", 0.3333, 0.6667, 0.3854], ["Si", 0.3333, 0.1667, 0.3854], ["Si", 0.5, 0.5, 0.3854], ["Si", 0.6667, 0.8333, 0.3854], ["Si", 0.5, 1.0, 0.3854], ["Si", 0.6667, 0.3333, 0.3854], ["Si", 0.8333, 0.6667, 0.3854], ["Si", 0.8333, 0.1667, 0.3854], ["C", 0.1667, 0.6667, 0.3714], ["C", 0.3333, 0.0, 0.3714], ["C", 0.1667, 0.1667, 0.3714], ["C", 0.3333, 0.5, 0.3714], ["C", 0.5, 0.8333, 0.3714], ["C", 0.5, 0.3333, 0.3714], ["C", 0.6667, 0.6667, 0.3714], ["C", 0.8333, 0.0, 0.3714], ["C", 0.6667, 0.1667, 0.3714], ["C", 0.8333, 0.5, 0.3714], ["C", 0.0, 0.8333, 0.3714], ["C", 0.0, 0.3333, 0.3714], ["H", 0.1667, 0.6667, 0.3476], ["H", 0.3333, 0.0, 0.3476], ["H", 0.1667, 0.1667, 0.3476], ["H", 0.3333, 0.5, 0.3476], ["H", 0.5, 0.8333, 0.3476], ["H", 0.5, 0.3333, 0.3476], ["H", 0.6667, 0.6667, 0.3476], ["H", 0.8333, 0.0, 0.3476], ["H", 0.6667, 0.1667, 0.3476], ["H", 0.8333, 0.5, 0.3476], ["H", 0.0, 0.8333, 0.3476], ["H", 0.0, 0.3333, 0.3476], ["Si", 0.9942, 0.4957, 0.0011], ["Si", 0.1651, 0.8343, 0.9974], ["Si", 0.9961, 0.9966, 0.0004], ["Si", 0.1646, 0.3328, 0.0015], ["Si", 0.3302, 0.6648, 0.0009], ["Si", 0.3315, 0.1632, 0.9989], ["Si", 0.4946, 0.496, 0.9999], ["Si", 0.6607, 0.8305, 0.0007], ["Si", 0.5002, 0.9944, 0.9997], ["Si", 0.6655, 0.332, 0.9995], ["Si", 0.8298, 0.6657, 0.9996], ["Si", 0.8383, 0.1653, 0.9999], ["C", 0.1626, 0.6663, 0.0127], ["C", 0.333, 0.9979, 0.0129], ["C", 0.1653, 0.1651, 0.0132], ["C", 0.3313, 0.4985, 0.0145], ["C", 0.496, 0.8298, 0.0149], ["C", 0.4972, 0.3305, 0.0131], ["C", 0.6624, 0.6636, 0.0134], ["C", 0.8304, 0.9968, 0.0142], ["C", 0.668, 0.1649, 0.0127], ["C", 0.8303, 0.4994, 0.0141], ["C", 0.9989, 0.8316, 0.0132], ["C", 0.9994, 0.3327, 0.0151], ["Si", 0.1658, 0.6673, 0.0555], ["Si", 0.3331, 0.9994, 0.0553], ["Si", 0.1667, 0.1664, 0.0557], ["Si", 0.3332, 0.4998, 0.0563], ["Si", 0.4993, 0.8328, 0.0563], ["Si", 0.4994, 0.3326, 0.0556], ["Si", 0.6658, 0.6659, 0.0557], ["Si", 0.8327, 0.9994, 0.056], ["Si", 0.6671, 0.1663, 0.0554], ["Si", 0.8327, 0.5, 0.056], ["Si", 0.0001, 0.8328, 0.0555], ["Si", 0.9997, 0.3331, 0.0565], ["C", 0.1667, 0.5, 0.0699], ["C", 0.3333, 0.8333, 0.0699], ["C", 0.1667, 1.0, 0.0699], ["C", 0.3333, 0.3333, 0.0699], ["C", 0.5, 0.6667, 0.0699], ["C", 0.5, 0.1667, 0.0699], ["C", 0.6667, 0.5, 0.0699], ["C", 0.8333, 0.8333, 0.0699], ["C", 0.6667, 1.0, 0.0699], ["C", 0.8333, 0.3333, 0.0699], ["C", 0.0, 0.6667, 0.0699], ["C", 0.0, 0.1667, 0.0699], ["Si", 0.1667, 0.5, 0.112], ["Si", 0.3333, 0.8333, 0.112], ["Si", 0.1667, 1.0, 0.112], ["Si", 0.3333, 0.3333, 0.112], ["Si", 0.5, 0.6667, 0.112], ["Si", 0.5, 0.1667, 0.112], ["Si", 0.6667, 0.5, 0.112], ["Si", 0.8333, 0.8333, 0.112], ["Si", 0.6667, 1.0, 0.112], ["Si", 0.8333, 0.3333, 0.112], ["Si", 0.0, 0.6667, 0.112], ["Si", 0.0, 0.1667, 0.112], ["C", 0.1667, 0.6667, 0.126], ["C", 0.3333, 0.0, 0.126], ["C", 0.1667, 0.1667, 0.126], ["C", 0.3333, 0.5, 0.126], ["C", 0.5, 0.8333, 0.126], ["C", 0.5, 0.3333, 0.126], ["C", 0.6667, 0.6667, 0.126], ["C", 0.8333, 0.0, 0.126], ["C", 0.6667, 0.1667, 0.126], ["C", 0.8333, 0.5, 0.126], ["C", 0.0, 0.8333, 0.126], ["C", 0.0, 0.3333, 0.126], ["Si", 0.1667, 0.6667, 0.168], ["Si", 0.3333, 0.0, 0.168], ["Si", 0.1667, 0.1667, 0.168], ["Si", 0.3333, 0.5, 0.168], ["Si", 0.5, 0.8333, 0.168], ["Si", 0.5, 0.3333, 0.168], ["Si", 0.6667, 0.6667, 0.168], ["Si", 0.8333, 0.0, 0.168], ["Si", 0.6667, 0.1667, 0.168], ["Si", 0.8333, 0.5, 0.168], ["Si", 0.0, 0.8333, 0.168], ["Si", 0.0, 0.3333, 0.168], ["C", 1.0, 0.5, 0.1819], ["C", 0.1667, 0.8333, 0.1819], ["C", 0.0, 0.0, 0.1819], ["C", 0.1667, 0.3333, 0.1819], ["C", 0.3333, 0.6667, 0.1819], ["C", 0.3333, 0.1667, 0.1819], ["C", 0.5, 0.5, 0.1819], ["C", 0.6667, 0.8333, 0.1819], ["C", 0.5, 1.0, 0.1819], ["C", 0.6667, 0.3333, 0.1819], ["C", 0.8333, 0.6667, 0.1819], ["C", 0.8333, 0.1667, 0.1819], ["Si", 1.0, 0.5, 0.224], ["Si", 0.1667, 0.8333, 0.224], ["Si", 0.0, 0.0, 0.224], ["Si", 0.1667, 0.3333, 0.224], ["Si", 0.3333, 0.6667, 0.224], ["Si", 0.3333, 0.1667, 0.224], ["Si", 0.5, 0.5, 0.224], ["Si", 0.6667, 0.8333, 0.224], ["Si", 0.5, 1.0, 0.224], ["Si", 0.6667, 0.3333, 0.224], ["Si", 0.8333, 0.6667, 0.224], ["Si", 0.8333, 0.1667, 0.224], ["C", 0.1667, 0.6667, 0.238], ["C", 0.3333, 0.0, 0.238], ["C", 0.1667, 0.1667, 0.238], ["C", 0.3333, 0.5, 0.238], ["C", 0.5, 0.8333, 0.238], ["C", 0.5, 0.3333, 0.238], ["C", 0.6667, 0.6667, 0.238], ["C", 0.8333, 0.0, 0.238], ["C", 0.6667, 0.1667, 0.238], ["C", 0.8333, 0.5, 0.238], ["C", 0.0, 0.8333, 0.238], ["C", 0.0, 0.3333, 0.238], ["H", 0.1667, 0.6667, 0.2618], ["H", 0.3333, 0.0, 0.2618], ["H", 0.1667, 0.1667, 0.2618], ["H", 0.3333, 0.5, 0.2618], ["H", 0.5, 0.8333, 0.2618], ["H", 0.5, 0.3333, 0.2618], ["H", 0.6667, 0.6667, 0.2618], ["H", 0.8333, 0.0, 0.2618], ["H", 0.6667, 0.1667, 0.2618], ["H", 0.8333, 0.5, 0.2618], ["H", 0.0, 0.8333, 0.2618], ["H", 0.0, 0.3333, 0.2618], ["Mg", 0.7046, 0.4793, 0.8818], ["O", 0.277, 0.4647, 0.8055], ["O", 0.7, 0.5342, 0.7007], ["Al", 0.2652, 0.929, 0.8733], ["O", 0.0695, 0.709, 0.7009], ["O", 0.3831, 0.5289, 0.7446], ["O", 0.2012, 0.7522, 0.8891], ["O", 0.4937, 0.9857, 0.6471], ["O", 0.0464, 0.7615, 0.8495], ["Mg", 0.9981, 0.3332, 0.6703], ["O", 0.8903, 0.5589, 0.9019], ["O", 0.099, 0.2317, 0.8609], ["Mg", 0.5697, 0.0283, 0.7257], ["Al", 0.4239, 0.6222, 0.8206], ["Mg", 0.5443, 0.2224, 0.8201], ["Al", 0.5505, 0.9567, 0.8334], ["O", 0.6345, 0.6092, 0.9097], ["O", 0.0135, 0.4962, 0.6453], ["O", 0.1699, 0.8187, 0.7708], ["Al", 0.7434, 0.1101, 0.7857], ["Al", 0.0447, 0.8503, 0.6827], ["Mg", 0.9338, 0.288, 0.7288], ["Mg", 0.8835, 0.5159, 0.7197], ["O", 0.0863, 0.0494, 0.9138], ["O", 0.1525, 0.5026, 0.9214], ["O", 0.5073, 0.9842, 0.9633], ["Mg", 0.8371, 0.0022, 0.6676], ["O", 0.3311, 0.0133, 0.9115], ["O", 0.1629, 0.8377, 0.6491], ["O", 0.6647, 0.3355, 0.9632], ["O", 0.7814, 0.9484, 0.9188], ["O", 0.5643, 0.0669, 0.7987], ["O", 0.3494, 0.6868, 0.6468], ["Al", 0.8363, 0.3696, 0.8318], ["O", 0.7208, 0.0393, 0.8494], ["O", 0.1724, 0.3372, 0.646], ["O", 0.6682, 0.8442, 0.6442], ["Mg", 0.2696, 0.7433, 0.9284], ["O", 0.5806, 0.6249, 0.7988], ["Al", 0.2355, 0.399, 0.7228], ["O", 0.1034, 0.1584, 0.8035], ["O", 0.3644, 0.4584, 0.9116], ["O", 0.0035, 0.0005, 0.6464], ["O", 0.324, 0.655, 0.9646], ["O", 0.9649, 0.2318, 0.9127], ["O", 0.7604, 0.9595, 0.7956], ["O", 0.0261, 0.4855, 0.7505], ["Al", 0.1312, 0.1406, 0.7668], ["O", 0.3105, 0.314, 0.7003], ["Mg", 0.1644, 0.6872, 0.7387], ["Al", 0.6742, 0.5054, 0.6626], ["O", 0.1057, 0.2811, 0.75], ["Al", 0.9, 0.7794, 0.84], ["O", 0.6512, 0.9872, 0.691], ["Mg", 0.7584, 0.7672, 0.9374], ["O", 0.4741, 0.7674, 0.9148], ["O", 0.8436, 0.3404, 0.6978], ["Mg", 0.1593, 0.1698, 0.6704], ["Mg", 0.1574, 0.6433, 0.67], ["O", 0.1616, 0.3469, 0.9642], ["O", 0.4397, 0.7911, 0.8141], ["O", 0.5523, 0.3217, 0.9098], ["Mg", 0.3539, 0.5074, 0.6693], ["Mg", 0.5374, 0.1543, 0.8843], ["O", 0.8745, 0.6688, 0.746], ["O", 0.8782, 0.78, 0.7998], ["Al", 0.4896, 0.6354, 0.8941], ["O", 0.9967, 0.9942, 0.964], ["O", 0.9737, 0.473, 0.9646], ["Mg", 0.2551, 0.2788, 0.8314], ["Al", 0.6458, 0.511, 0.8172], ["Mg", 0.399, 0.4145, 0.7774], ["Al", 0.5069, 0.4383, 0.9271], ["Al", 0.5305, 0.8389, 0.667], ["O", 0.4875, 0.6957, 0.6932], ["O", 0.1913, 0.0215, 0.6957], ["O", 0.8813, 0.8487, 0.6971], ["O", 0.1704, 0.8478, 0.9602], ["O", 0.6791, 0.7702, 0.7438], ["O", 0.4357, 0.9987, 0.8538], ["Mg", 0.8331, 0.5068, 0.9425], ["Al", 0.9497, 0.078, 0.9347], ["O", 0.4218, 0.824, 0.7434], ["O", 0.4718, 0.1268, 0.7059], ["O", 0.652, 0.831, 0.9646], ["O", 0.4671, 0.4852, 0.963], ["O", 0.5169, 0.5039, 0.6463], ["Mg", 0.7806, 0.0892, 0.8895], ["Al", 0.0014, 0.8098, 0.7689], ["O", 0.3146, 0.207, 0.7551], ["O", 0.8332, 0.171, 0.6454], ["O", 0.7376, 0.613, 0.8484], ["O", 0.6277, 0.085, 0.9136], ["Al", 0.4883, 0.7075, 0.7316], ["O", 0.9775, 0.1591, 0.6964], ["Mg", 0.6875, 0.193, 0.6728], ["O", 0.2387, 0.0716, 0.8595], ["Al", 0.2018, 0.0088, 0.9377], ["O", 0.3305, 0.1531, 0.9619], ["O", 0.4637, 0.3523, 0.8158], ["O", 0.8265, 0.6541, 0.6458], ["Al", 0.729, 0.7922, 0.7839], ["O", 0.8765, 0.1753, 0.9637], ["O", 0.6626, 0.3423, 0.6468], ["Al", 0.0111, 0.353, 0.9437], ["Mg", 0.8744, 0.002, 0.7267], ["Mg", 0.368, 0.8721, 0.783], ["O", 0.9939, 0.4653, 0.8552], ["Mg", 0.5185, 0.1556, 0.9406], ["Al", 0.2981, 0.5026, 0.9436], ["Mg", 0.9179, 0.0854, 0.8281], ["O", 0.7396, 0.4212, 0.8062], ["O", 0.8217, 0.6612, 0.9633], ["O", 0.7635, 0.1154, 0.7472], ["Al", 0.0883, 0.0698, 0.8741], ["Al", 0.6041, 0.9275, 0.9352], ["Al", 0.7711, 0.6982, 0.7198], ["Mg", 0.0974, 0.3865, 0.8827], ["Al", 0.0294, 0.6289, 0.8749], ["O", 0.3254, 0.1672, 0.6454], ["Al", 0.3365, 0.172, 0.7169], ["Mg", 0.0822, 0.3953, 0.7847], ["O", 0.1828, 0.4872, 0.6962], ["Mg", 0.3479, 0.0261, 0.6679], ["O", 0.9274, 0.9412, 0.8558], ["O", 0.8819, 0.2611, 0.8066], ["O", 0.4451, 0.6029, 0.8576], ["O", 0.004, 0.9685, 0.7541], ["O", 0.68, 0.2981, 0.8564]]}, "definitions": "The barrier for holes is the channel's valence edge less the insulator's, and that for electrons is the insulator's conduction edge less the channel's. By our own rule, the glass's valence edge passes over one filled level for every 20 anions, which in oxides usually puts it 0.2 to 0.7 eV under the highest, and with nitrogen can put it further. Its conduction edge passes over up to as many empty levels that are spread over fewer than ten atoms.", "run_times": ["r²SCAN and HSE06 on the channel's crystal (8 atoms): 8 s on 16 vCPUs (Intel Xeon).", "melt, quench and vibrations of the glass with PET-MAD, 6 runs (126 atoms): 1,269 to 2,663 s each on 4 vCPUs (AMD EPYC, Intel Xeon).", "r²SCAN relaxation of the glass in the DFT code, 6 runs (126 atoms): 90 to 244 s each on 16 vCPUs (AMD EPYC, Intel Xeon).", "levels of the glass in the DFT code, once with HSE06 and twice with dielectric-dependent PBE0, 6 runs (126 atoms): 185 to 324 s each on 16 vCPUs (AMD EPYC).", "melt and quench of the insulator on the channel with PET-MAD, 10 runs (297 atoms): 968 to 2,097 s each on 16 vCPUs (AMD EPYC, Intel Xeon).", "r²SCAN relaxation of the stack in the DFT code, 10 runs (393 atoms): 152 to 564 s each on 16 vCPUs (AMD EPYC, Intel Xeon)."]}